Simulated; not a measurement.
{"formula": "BaAlSn3", "space_group": "Cmcm", "property": "orbital make-up of the electronic states", "method": {"name": "r²SCAN, with Löwdin's projections of the states", "program": "our DFT code", "known_error": "In our tests on 61 crystals, our DFT code and VASP agreed within 0.05 eV on a centre and 1 point on a share nine times in ten, but another choice of orbitals often changes a share by 10 to 60% of itself, and typically moves a centre by 0.1 eV, or by 0.3 for an early metal's d and 0.7 for a metal's p."}, "notes": ["Our DFT code projects the states on free atoms' orbitals, made orthogonal by Löwdin's method, and our own script averages over energy, so counts and shares are approximate.", "A shell's centre is the mean energy of the middle 80% of its filled states, over all its element's atoms, and its marks are the means around their 10% and 90% points. Its count includes its share of the bonds, so a formally empty shell has one too.", "Energies are from the Fermi level, and states are counted down to −17 eV. A shell may have gaps between its marks, so its centre is a mean and needn't be a level. Weight in a distant band can pull a mark far out, and the centre too.", "Densities of states are of both spins, and are converged to about 5%, except beside narrow peaks and in dips. Those at the Fermi level are averaged over about 0.1 eV, so beside a steep edge they take in its tail.", "The rest of the states lies in shells that aren't named, such as most elements' outer s, or in no orbital, as between the atoms. Most metals' empty p shells aren't projected on, so their neighbours' counts and shares take in part of that weight.", "The empty d shell of Ba is projected on for the shares, and not for the counts.", "The d shell of Ba is wide enough to take in part of the neighbours' states, so its weight at the Fermi level can be too high.", "These states are calculated without spin–orbit coupling, which would split Ba 5p and Sn 5p.", "The remaining notes are on the crystal's structure and ground state.", "r²SCAN puts grey tin, the reference for Sn, about 0.1 eV per atom too far below white tin, the metal (against the real difference in Mehl et al., arXiv:2010.07168). So a metal's formation energy can be about 0.1 eV too high for each Sn atom, as our fit to measured intermetallics also finds, with a wide scatter. That changes its energy above the hull only where elemental Sn is a competing phase."], "structure": {"cell": {"a": 7.556, "b": 10.505, "c": 7.506}, "sites": [["Ba", "4c", 0, 0.2358, 0.25], ["Al", "4c", 0, 0.6177, 0.25], ["Sn", "4c", 0, 0.8797, 0.25], ["Sn", "8e", 0.2724, 0, 0]], "relaxed_in": "r²SCAN", "starting_structure": "a calculated one from the Alexandria database"}, "values": {"filled_shells": {"Ba 5p": {"electrons_per_atom": 6.0, "centre_eV": -14.39, "lower_mark_eV": -14.5, "upper_mark_eV": -14.2}, "Al 3p": {"electrons_per_atom": 2.3, "centre_eV": -3.75, "lower_mark_eV": -8.6, "upper_mark_eV": -1.0}, "Sn 5s": {"electrons_per_atom": 1.5, "centre_eV": -7.23, "lower_mark_eV": -9.7, "upper_mark_eV": -2.3}, "Sn 5p": {"electrons_per_atom": 2.8, "centre_eV": -2.84, "lower_mark_eV": -7.3, "upper_mark_eV": -0.6}}, "states_at_the_fermi_level_per_eV_per_atom": 0.34, "mean_states_per_eV_per_atom_in_ranges_from_the_fermi_level": {"−1.5 to 0 eV": 0.41, "−0.3 to 0 eV": 0.36, "0 to 0.3 eV": 0.29, "0 to 1.5 eV": 0.5}, "shares_at_the_fermi_level_percent": {"Sn 5p": 58, "Ba 5d": 15, "Sn 5s": 13, "Al 3p": 8, "the rest": 7}, "states_at_the_fermi_level_per_eV_per_atom_of_its_element": {"Ba 5d": 0.25, "Al 3p": 0.14, "Sn 5s": 0.072, "Sn 5p": 0.33}}, "ground_state": {"method": "r²SCAN", "program": "our DFT code", "energy_above_hull_meV_per_atom": 42, "magnetic_order": "none"}, "notes_on_the_results": {"notes": ["Within 1.5 eV of the Fermi level the density of states, per eV and atom and averaged over about 0.1 eV, is highest (0.80) at the upper end of that range. Within 1.5 eV of the Fermi level it is lowest (0.22) at +0.30 eV."]}, "run_times": {"this_property": ["Our DFT code, r²SCAN single point with density of states, 2 runs (10 atoms, 180 k-points, 1,089-point k-mesh for the density of states): 34 s each on 16 vCPUs (AMD EPYC).", "Of these, the runs added for the analysis of the shells (methods run: r²SCAN) used 9.1 vCPU-minutes.", "Of these, the runs added for the analysis of the Fermi level (methods run: r²SCAN) used 9.1 vCPU-minutes.", "A calculation may also rest on runs that weren't added for it."]}}